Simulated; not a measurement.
{"material": "amorphous SiO₂/largely crystalline HfO₂ with an oxide layer of 75% Ho and 25% Nb", "family": "dipole layers between amorphous silica and largely crystalline hafnia", "design": {"dopant": "Nb", "codopant": "Ho", "share": 75}, "added_cations_1e14_per_cm2": {"Ho": 5.44, "Nb": 1.81}, "method": "Learned potentials made this structure. NEP89 quenched the two films, and PET-MAD relaxed them, and then, with every mass set to 25 u, melted the middle of the stack at 5000 K, held it at 3200 K for 4.5 ps, cooled it to 1400 K in 9 ps and then to 100 K, and relaxed it. r²SCAN in our DFT code at 500 eV (PAW, Γ point, dipole correction) then relaxed it for up to 12 steps, towards 0.12 eV/Å. Atoms tagged 0 stayed where the potentials put them, and those tagged 2 moved as one body. The undoped stacks' and crystalline oxides' values were calculated beforehand in our DFT code, with the same PAW files. A threshold shift is the vacuum step of a blank, which is the same stack with a layer of HfO₂, less this stack's. The learned potential is poor for open 4f shells, so it melted Y in place of Ho, and only the DFT relaxation tells the two apart. There Ho is trivalent, with its 4f electrons held in the core, so their levels are left out of the gap.", "check_against_measurements": "This method missed its check: for six elements, differences between mean shifts were 0.32 V off, where 0.25 was allowed and predicting no change gives 0.44. That supports a large change's direction, and not its size. The other quantities are unchecked. No measured shift was compared for Ho. No measured shift was compared for Nb.", "limits": "There is no silicon channel, gate metal or fixed charge, and the layer was put at the interface by hand. The potentials have no explicit long-range electrostatics. PET-MAD's energies favour large dipoles more than r²SCAN's do, so it probably exaggerates differences between layers. The slab's free faces can set its gap. The melt's height is fixed by an assumed volume for each oxide, which the added thickness mostly repeats.", "note": "This is one small glass. Its step scatters from glass to glass by 0.6 to 1.2 V, depending on the layer, so only the mean of many is a prediction. A state's shares are as our DFT code divides it among the atoms, and another division would give other shares.", "caution": "Some of these results are doubtful; see the notes after them.", "zero_of_the_shifts": "The blank only adds HfO₂ to HfO₂, which should shift nothing, yet its vacuum step lies 0.26 ± 0.05 V from that of the stack with no layer, for an unknown cause. So the zero of these shifts is unsure by about that much, and those from the blank were mostly more negative than the measured ones.", "threshold_shift_of_all_cells_V": {"mean": -0.393, "standard_error": 0.077, "cells": 127, "mean_from_the_stack_with_no_layer": -0.137}, "r2SCAN": {"vacuum_step_hafnia_less_silica_eV": -1.687, "slab_gap_eV": 3.773, "highest_filled_state_shares": {"O": 0.96, "Si": 0.02, "Hf": 0.01, "Ho": 0.0, "Nb": 0.0}, "lowest_empty_state_shares": {"O": 0.32, "Si": 0.02, "Hf": 0.04, "Ho": 0.0, "Nb": 0.62}, "threshold_shift_V": 0.127, "largest_force_left_eV_per_angstrom": 0.047, "dopants": {"Ho": {"effective_coordination_number": 5.42, "oxygen_bond_angstrom": 2.242, "share_of_its_oxygens_on_Si": 0.29, "share_of_its_oxygens_on_Hf": 0.86}, "Nb": {"effective_coordination_number": 4.18, "oxygen_bond_angstrom": 1.863, "share_of_its_oxygens_on_Si": 0.44, "share_of_its_oxygens_on_Hf": 0.56}}, "Si_O_Si_bridges": 38, "oxygens_on_one_Si": 20, "O_O_bonds": 0}, "structure_from_the_learned_potentials": {"cell_angstrom": [10.5, 10.5, 29.0], "elements": "O O Si O O O O Si Si O O Si O O O Si O O Si Si Si O O Si O O O Si O O Si Si O O O O O Si Si O O O Si Si O O Si O O Si O O O O O O O O O Si O Si Si O O O O Si Si O O Si O Hf O Hf O Hf Hf O O Hf Hf O O O O Hf O O O O O O O Hf O Hf O Hf O Hf O O Hf O O Hf O O O Hf O Hf O O O O O Hf O O O Hf O O O O Hf Hf O Hf Hf Hf O O O Hf O O O O O Hf O Ho O Nb O O O Ho Nb O Ho O Ho O Ho O O O O Ho O O", "tags": "0111010001010011100100100000110011000100101011101110101000011010111101111122111211212222112221121111121221112222222211111211121212211212222112221111111111111111111111", "positions_angstrom": [[2.293, 9.936, 7.003], [5.957, 8.0, 10.092], [3.601, 6.194, 12.096], [3.106, 5.361, 10.77], [10.026, 10.475, 7.208], [8.946, 6.138, 11.693], [7.614, 9.796, 5.9], [3.198, 8.731, 6.409], [0.568, 2.601, 8.476], [3.15, 7.809, 16.341], [9.346, 1.275, 5.112], [2.502, 10.36, 12.998], [1.461, 1.271, 8.484], [9.196, 4.045, 5.243], [5.691, 0.415, 10.536], [6.722, 6.729, 9.448], [8.294, 7.164, 9.367], [6.15, 9.936, 8.055], [1.002, 10.329, 7.903], [3.785, 2.344, 11.825], [3.392, 6.002, 7.285], [3.493, 7.612, 7.562], [5.928, 7.841, 15.788], [0.441, 7.893, 5.609], [5.853, 1.203, 6.094], [0.282, 7.858, 7.25], [1.754, 5.787, 7.352], [6.083, 5.442, 6.551], [8.243, 7.231, 16.442], [6.619, 5.575, 10.624], [0.398, 6.431, 8.061], [9.341, 2.633, 6.032], [5.193, 2.68, 12.563], [3.694, 2.87, 10.296], [2.081, 8.043, 5.337], [0.166, 2.857, 6.934], [4.703, 9.292, 5.927], [3.04, 4.199, 9.604], [6.062, 10.117, 6.439], [10.09, 9.16, 5.027], [5.042, 5.53, 12.773], [6.029, 2.026, 8.554], [1.527, 0.886, 15.561], [9.2, 10.286, 5.803], [0.967, 9.447, 9.298], [1.54, 3.768, 9.123], [0.442, 9.639, 10.822], [9.614, 5.577, 7.465], [10.241, 0.571, 10.996], [0.467, 3.582, 16.513], [9.751, 2.568, 9.391], [6.267, 6.156, 7.994], [2.701, 5.899, 13.452], [4.55, 5.86, 6.084], [1.56, 9.512, 11.997], [10.116, 6.56, 5.097], [7.469, 5.895, 5.777], [5.995, 3.833, 6.554], [8.076, 2.392, 7.012], [6.5, 0.587, 9.163], [3.766, 7.725, 11.757], [9.087, 5.544, 5.888], [9.05, 1.468, 10.342], [3.85, 4.76, 8.255], [9.86, 8.477, 11.124], [3.471, 0.713, 11.954], [0.047, 0.296, 15.892], [9.473, 7.067, 10.467], [6.465, 2.39, 7.037], [8.095, 0.497, 9.434], [0.289, 6.517, 9.657], [7.475, 7.954, 15.17], [6.238, 9.622, 12.837], [8.081, 0.274, 19.854], [4.572, 0.495, 21.963], [8.064, 1.757, 23.542], [7.804, 4.246, 13.337], [2.599, 8.552, 18.268], [4.317, 9.315, 15.786], [6.31, 2.908, 23.971], [1.057, 4.378, 17.793], [5.094, 9.178, 11.408], [9.81, 4.343, 22.44], [4.776, 2.692, 15.18], [4.571, 5.745, 21.958], [9.817, 0.467, 23.916], [1.06, 0.5, 21.959], [4.566, 7.005, 23.539], [4.781, 5.159, 17.958], [10.362, 4.586, 15.372], [9.819, 8.158, 23.969], [8.067, 8.473, 22.156], [4.568, 8.472, 22.151], [7.914, 4.997, 18.096], [7.233, 2.039, 19.547], [4.564, 1.757, 23.542], [6.371, 9.868, 20.31], [6.417, 6.114, 17.137], [6.297, 4.724, 20.401], [8.299, 3.77, 15.293], [2.817, 0.194, 16.196], [1.061, 1.758, 23.541], [9.524, 4.446, 20.172], [1.06, 3.224, 22.149], [1.063, 7.008, 23.536], [2.731, 9.743, 20.254], [2.998, 4.559, 20.093], [8.607, 0.513, 16.007], [6.32, 0.467, 23.914], [4.563, 3.219, 22.147], [2.813, 5.715, 23.901], [9.816, 9.595, 22.443], [8.059, 5.751, 21.959], [2.812, 4.338, 22.437], [8.061, 3.224, 22.151], [1.055, 5.748, 21.956], [4.331, 9.523, 17.928], [1.012, 7.159, 17.618], [6.37, 6.978, 19.065], [3.976, 4.172, 14.019], [2.994, 7.098, 19.55], [2.814, 8.155, 23.967], [8.338, 10.248, 17.846], [4.626, 5.879, 19.848], [2.475, 1.785, 19.314], [6.314, 5.715, 23.915], [9.567, 7.072, 19.602], [6.314, 8.157, 23.973], [7.946, 5.969, 19.919], [6.319, 9.59, 22.445], [8.072, 0.5, 21.96], [1.036, 0.552, 19.83], [8.648, 3.125, 18.803], [6.312, 4.342, 22.442], [9.875, 1.692, 19.451], [9.811, 2.909, 23.969], [2.814, 0.466, 23.91], [8.065, 7.005, 23.543], [2.813, 2.907, 23.967], [6.681, 4.808, 15.663], [9.782, 9.735, 20.333], [1.066, 8.475, 22.145], [9.81, 5.716, 23.911], [2.817, 9.591, 22.442], [1.575, 2.451, 16.12], [4.487, 0.455, 19.671], [3.514, 9.48, 13.901], [5.68, 1.877, 16.504], [3.09, 4.652, 15.778], [2.787, 3.177, 12.821], [4.765, 2.024, 18.071], [1.826, 6.267, 15.566], [7.239, 5.715, 12.451], [5.983, 0.174, 15.89], [0.986, 5.849, 19.582], [9.603, 2.789, 16.885], [9.732, 8.419, 17.98], [1.63, 0.843, 13.94], [3.118, 3.51, 18.082], [7.377, 2.502, 16.913], [8.197, 9.387, 14.989], [7.43, 7.077, 13.78], [8.18, 2.108, 11.489], [6.805, 1.248, 12.753], [8.063, 1.889, 14.572], [0.987, 9.758, 18.282]]}, "structure_after_r2SCAN": {"cell_angstrom": [10.5, 10.5, 29.0], "elements": "O O Si O O O O Si Si O O Si O O O Si O O Si Si Si O O Si O O O Si O O Si Si O O O O O Si Si O O O Si Si O O Si O O Si O O O O O O O O O Si O Si Si O O O O Si Si O O Si O Hf O Hf O Hf Hf O O Hf Hf O O O O Hf O O O O O O O Hf O Hf O Hf O Hf O O Hf O O Hf O O O Hf O Hf O O O O O Hf O O O Hf O O O O Hf Hf O Hf Hf Hf O O O Hf O O O O O Hf O Ho O Nb O O O Ho Nb O Ho O Ho O Ho O O O O Ho O O", "tags": "0111010001010011100100100000110011000100101011101110101000011010111101111122111211212222112221121111121221112222222211111211121212211212222112221111111111111111111111", "positions_angstrom": [[2.293, 9.936, 7.003], [5.829, 7.966, 10.026], [3.544, 5.994, 12.108], [3.014, 5.296, 10.733], [10.026, 10.475, 7.208], [8.826, 6.0, 11.676], [7.614, 9.796, 5.9], [3.198, 8.731, 6.409], [0.568, 2.601, 8.476], [2.521, 7.391, 16.019], [9.346, 1.275, 5.112], [2.344, 10.261, 12.839], [1.461, 1.271, 8.484], [9.196, 4.045, 5.243], [5.643, 0.366, 10.511], [6.643, 6.711, 9.446], [8.21, 7.121, 9.393], [6.15, 9.936, 8.055], [1.002, 10.329, 7.903], [3.682, 2.25, 11.779], [3.392, 6.002, 7.285], [3.493, 7.612, 7.562], [5.396, 7.381, 15.596], [0.441, 7.893, 5.609], [5.853, 1.203, 6.094], [0.282, 7.858, 7.25], [1.754, 5.787, 7.352], [6.083, 5.442, 6.551], [7.655, 6.67, 16.29], [6.472, 5.484, 10.533], [0.398, 6.431, 8.061], [9.341, 2.633, 6.032], [5.056, 2.456, 12.625], [3.708, 2.826, 10.26], [2.081, 8.043, 5.337], [0.166, 2.857, 6.934], [4.703, 9.292, 5.927], [3.036, 4.153, 9.577], [6.062, 10.117, 6.439], [10.09, 9.16, 5.027], [4.921, 5.235, 12.717], [6.029, 2.026, 8.554], [1.077, 0.516, 15.337], [9.2, 10.286, 5.803], [0.912, 9.404, 9.254], [1.536, 3.756, 9.099], [0.331, 9.541, 10.755], [9.614, 5.577, 7.465], [10.19, 0.496, 10.974], [-0.121, 3.103, 16.388], [9.757, 2.546, 9.393], [6.267, 6.156, 7.994], [2.587, 5.697, 13.421], [4.55, 5.86, 6.084], [1.501, 9.314, 11.849], [10.116, 6.56, 5.097], [7.469, 5.895, 5.777], [5.995, 3.833, 6.554], [8.076, 2.392, 7.012], [6.476, 0.579, 9.157], [3.799, 7.525, 11.835], [9.087, 5.544, 5.888], [9.038, 1.451, 10.328], [3.85, 4.76, 8.255], [9.738, 8.402, 11.103], [3.298, 0.626, 11.8], [-0.417, -0.077, 15.532], [9.382, 6.962, 10.479], [6.465, 2.39, 7.037], [8.069, 0.484, 9.431], [0.226, 6.476, 9.66], [6.975, 7.547, 15.077], [6.129, 9.489, 12.719], [7.414, -0.338, 19.584], [3.906, -0.139, 21.67], [7.398, 1.123, 23.249], [7.576, 4.009, 13.319], [1.958, 7.982, 17.984], [3.806, 8.873, 15.628], [5.644, 2.274, 23.678], [0.434, 3.792, 17.723], [4.921, 9.092, 11.362], [9.144, 3.708, 22.147], [3.961, 2.193, 15.195], [3.906, 5.11, 21.665], [9.151, -0.168, 23.623], [0.395, -0.134, 21.666], [3.9, 6.37, 23.246], [4.195, 4.545, 17.71], [9.789, 4.155, 15.3], [9.154, 7.523, 23.676], [7.402, 7.839, 21.863], [3.903, 7.837, 21.858], [7.296, 4.437, 17.724], [6.567, 1.42, 19.3], [3.899, 1.123, 23.249], [5.708, 9.246, 20.024], [5.766, 5.594, 16.902], [5.677, 4.112, 20.101], [7.703, 3.408, 15.242], [2.291, -0.256, 16.028], [0.396, 1.123, 23.248], [8.838, 3.86, 19.91], [0.395, 2.59, 21.857], [0.397, 6.374, 23.243], [2.059, 9.131, 19.968], [2.37, 3.953, 19.818], [8.163, 0.14, 15.848], [5.655, -0.168, 23.621], [3.898, 2.584, 21.854], [2.148, 5.081, 23.608], [9.151, 8.96, 22.15], [7.394, 5.116, 21.666], [2.147, 3.704, 22.144], [7.396, 2.589, 21.859], [0.39, 5.114, 21.663], [3.729, 8.936, 17.73], [0.409, 6.601, 17.35], [5.731, 6.395, 18.81], [3.8, 3.955, 14.105], [2.371, 6.495, 19.242], [2.148, 7.521, 23.674], [7.828, 9.744, 17.61], [3.979, 5.261, 19.578], [1.825, 1.177, 19.025], [5.649, 5.081, 23.622], [8.952, 6.458, 19.325], [5.648, 7.522, 23.68], [7.325, 5.378, 19.636], [5.654, 8.956, 22.152], [7.406, -0.135, 21.668], [0.386, -0.04, 19.54], [7.988, 2.523, 18.598], [5.647, 3.708, 22.149], [9.218, 1.119, 19.253], [9.146, 2.274, 23.676], [2.148, -0.169, 23.617], [7.4, 6.37, 23.25], [2.147, 2.272, 23.674], [5.833, 4.282, 15.336], [9.128, 9.098, 20.026], [0.4, 7.84, 21.852], [9.145, 5.082, 23.618], [2.151, 8.956, 22.149], [1.051, 2.041, 15.998], [3.823, -0.148, 19.42], [3.374, 9.394, 13.716], [5.064, 1.386, 16.367], [2.523, 4.309, 15.662], [2.667, 3.07, 12.734], [4.182, 1.473, 17.955], [1.249, 5.839, 15.25], [7.073, 5.46, 12.343], [5.46, -0.307, 15.789], [0.392, 5.29, 19.322], [9.036, 2.24, 16.709], [9.122, 7.853, 17.753], [1.357, 0.656, 13.744], [2.511, 2.92, 17.8], [6.766, 2.057, 16.732], [7.786, 8.925, 14.985], [7.058, 6.82, 13.627], [8.158, 2.109, 11.454], [6.687, 1.09, 12.502], [7.614, 1.562, 14.457], [0.347, 9.2, 17.967]]}, "notes_on_the_results": {"known_limit": "Where our DFT code holds a lanthanide's 4f shell in the core, it uses pslibrary's PAW files with an added f projector. That projector was set by agreement with VASP, so a repeat in VASP isn't wholly independent. "}, "run_times": ["melt and quench of 2 cells with the learned potential PET-MAD, 64 runs (166 atoms): 2,017 to 4,886 s each on 4 vCPUs (AMD EPYC, Intel Xeon).", "r²SCAN relaxation in our DFT code, 128 runs (166 atoms): 128 to 1,450 s each on 16 vCPUs (AMD EPYC, Intel Xeon).", "HSE06 single point in our DFT code, 4 runs (166 atoms): 413 to 630 s each on 16 vCPUs (AMD EPYC)."]}